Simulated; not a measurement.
{"formula": "K2Ca6Si4O15", "space_group": "P2/c", "property": "point defect", "of": {"defect": "N on O's site", "site": ["O", "2e", 0, 0.2574, 0.25]}, "method": {"name": "DD-RSH-CAM supercell at one k-point, with the atoms held where r²SCAN left them after a search in PBEsol, and corrected for its size, with a higher spin's energy counted from its closed shell's by a second code", "program": "VASP 6.6.1, with our DFT code for the band gap and the permittivities, our DFT code for the energy of a higher spin against its closed shell, and pydefect 0.10.1 for the correction", "known_error": "Four deep acceptors' levels were 0.4 to 1.2 eV deeper than measured. None of those checks against measurement had a state whose energy was counted from its closed shell's by a second code, as one is here."}, "notes": ["The remaining notes are on the crystal's structure and ground state.", "The gap in r²SCAN is typically 20 to 30% too narrow, by our tests."], "caution": "Some of these results are doubtful; see the notes after them.", "structure": {"cell": {"a": 7.381, "b": 5.544, "c": 17.156, "beta": 90.33}, "sites": [["K", "4g", 0.0265, 0.2474, 0.417], ["Ca", "2e", 0, 0.7034, 0.25], ["Ca", "2f", 0.5, 0.6505, 0.25], ["Ca", "4g", 0.2455, 0.261, 0.5909], ["Ca", "4g", 0.4898, 0.2342, 0.4194], ["Si", "4g", 0.2241, 0.2114, 0.2369], ["Si", "4g", 0.2673, 0.2492, 0.9341], ["O", "2e", 0, 0.2574, 0.25], ["O", "4g", 0.0726, 0.252, 0.8876], ["O", "4g", 0.2464, 0.072, 0.7156], ["O", "4g", 0.2751, 0.0256, 0.9979], ["O", "4g", 0.2732, 0.3903, 0.1646], ["O", "4g", 0.2935, 0.4937, 0.9867], ["O", "4g", 0.3224, 0.3141, 0.3129], ["O", "4g", 0.4473, 0.2075, 0.8806]], "relaxed_in": "r²SCAN", "starting_structure": "a calculated one from the Open Quantum Materials Database"}, "values": {"host_band_gap_eV": 8.76, "stable_charges": [1, 0, -1], "transition_levels": [{"charges": "+1/0", "above_valence_band_eV": null, "below_conduction_band_eV": null}, {"charges": "0/-1", "above_valence_band_eV": 3.79, "below_conduction_band_eV": 4.96}]}, "ground_state": {"method": "r²SCAN", "program": "our DFT code", "energy_above_hull_meV_per_atom": 0, "magnetic_order": "none"}, "notes_on_the_results": {"notes": ["Charges from +1 to −1 were calculated, in a supercell of 108 atoms whose images lie 9.2 Å apart. There, at one mean-value k-point, away from Γ, VASP relaxed eleven defect structures with PBEsol, and then, with r²SCAN, the best at each charge that the defect held. A relaxation stops, often at its first step in the second functional, once it is predicted to gain under 4 meV more in the first or 8 meV in the second, and that gain is counted. One that runs out of steps may have up to 50 meV left. The size correction (after Kumagai and Oba) uses a static permittivity of 8.8 to 10.5 by axis. Of three sites it is on the one that is lowest at a charge of −1, by 1.16 and 1.30 eV in PBEsol. Its other charges were started only there, and on another site its levels may differ. Of the eight sites that O has, only three were calculated.", "VASP then ran DD-RSH-CAM on three of the defect's structures and on the perfect cell, with the atoms held. Those are the states that were stable in r²SCAN or might become so, and the hybrid hasn't tested any other charge. The valence-band top is the perfect cell's highest level, moved by r²SCAN's step from its k-point to the true top, and the gap of 8.8 eV is DD-RSH-CAM's by our DFT code. DD-RSH-CAM's share of exact exchange falls from 100% at short range to 34% at long range, which is the inverse of the crystal's electronic permittivity, and is half way between at 0.3 Å.", "As the Fermi level rises through the gap, the defect's charge goes from +1 to 0, then −1. (0/−1) lies 3.79 eV above the valence-band top and 4.96 eV below the conduction-band bottom.", "At a charge of −1, it has 2 Si at 1.68 Å and 1 Ca at 2.51 Å, where O had 2 Si at 1.69 Å and 1 Ca at 2.47 Å. At a charge of 0, with one unpaired electron and 72% of the atoms' spin on one N, it has 2 Si at 1.74 Å and 1 Ca at 2.49 Å, where O had 2 Si at 1.69 Å and 1 Ca at 2.47 Å. At a charge of +1, with two unpaired electrons and 68% of the atoms' spin on one N, it has 2 Si at 1.76 Å, where O had 2 Si at 1.69 Å and 1 Ca at 2.47 Å (of which 1 Ca is now 2.70 Å away).", "Where a closed shell's last filled and first empty orbitals lay close in energy and were at least partly localised, our DFT code relaxed it in r²SCAN both without spin and as a triplet. For the charge of +1, where they lay 0.04 eV apart, the triplet was then relaxed in VASP too, and there it lies 0.35 eV lower than the closed shell, and so takes its place. Our DFT code then ran DD-RSH-CAM on both spins, each held at its own structure in r²SCAN. The higher spin's energy is VASP's for the closed shell plus our DFT code's difference, and its atoms' spins are our DFT code's, by Hirshfeld's partition. In DD-RSH-CAM the triplet at +1 is 1.53 eV lower than the closed shell, and takes its place. No state with opposed spins and no net moment was sought.", "At a charge of +1, DD-RSH-CAM leaves a force of 1.9 eV/Å, net of any in the perfect cell, on an atom, so that state might gain up to some tenths of an eV by relaxing.", "Each charge's spin was chosen at a k-point that splits degenerate levels, and in PBEsol unless another came close there or a triplet was run as above, so a higher one may be the true one. Only the nearest neighbours are listed, so longer bonds may be left out.", "In the study in r²SCAN, the last hole at a charge of +1 is bound hardly more deeply, if at all, than one that traps itself in the perfect crystal, which gains 0.96 eV with its self-interaction avoided. So it may belong or pass to the host, and that charge may not be stable. In our tests on nine oxides of Zn, Cd or main-group metals, DD-RSH-CAM's gap was always wider than the measured one, by 0.7 eV on average. So this gap may be too wide, and levels may lie nearer one edge or both than is given.", "With two or more holes, this defect may have a lower structure than the search found, since the atoms around it can then bond or move in more ways than were tried. So the values that this is likeliest to change aren't given, and the others are for the structures that were found."]}, "run_times": {"this_property": ["Our DFT code, r²SCAN DFPT permittivity and Born charges with their ground state (54 atoms, 12 k-points, further k-points of its own for the field's response): 1.7 min on 16 vCPUs (Intel Xeon).", "Our DFT code, RPA@r²SCAN dielectric matrix at one q-point with its ground state (54 atoms, 2 k-points, 2,929 empty bands, 100 eV screening cutoff): 7.8 min on 16 vCPUs (Intel Xeon).", "Our DFT code, DD-RSH-CAM single point (54 atoms, 8 k-points): 7.1 min on 16 vCPUs (Intel Xeon).", "Our DFT code, DD-RSH-CAM's screened stand-in single point with band energies (54 atoms, 8 k-points, bands at 3 k-points): 11 min on 16 vCPUs (Intel Xeon).", "Our DFT code, r²SCAN single point (54 atoms, 12 k-points): 25 s on 4 vCPUs (AMD EPYC).", "Our DFT code, HSE06 single point with band energies (54 atoms, 8 k-points, bands at 3 k-points): 7.2 min on 16 vCPUs (AMD EPYC).", "Our DFT code, r²SCAN single point with band energies (54 atoms, 24 k-points, bands at 4 k-points): 17 s on 16 vCPUs (AMD EPYC).", "Our DFT code, r²SCAN DFPT Γ-point phonons, permittivity and Born charges with their ground state (54 atoms, 12 k-points, further k-points of its own for the field's response): 3.1 min on 16 vCPUs (AMD EPYC).", "pydefect, finite-size charge corrections, 15 runs: 2 to 4 s each on 4 vCPUs, summing to 41 s.", "Our DFT code, r²SCAN relaxation of a supercell's atoms, to compare its spins, 2 runs (108 atoms, 1 k-point): 6.5 min (3 steps) and 23 min (spin-polarised, 6 steps) on 4 vCPUs (Intel Xeon).", "Our DFT code, DD-RSH-CAM single point of a supercell, to compare its spins, 2 runs (108 atoms, 1 k-point): 13 min (spin-polarised) and 28 min on 4 vCPUs (Intel Xeon).", "Its runs, timed or not, include those on the perfect crystal, and the semilocal search for the defect's structures."]}}